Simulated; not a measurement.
{"formula": "C12H8Ag3N3O7", "space_group": "P-1", "property": "spin–orbit splittings at the band edges", "method": {"name": "r²SCAN with spin–orbit coupling", "program": "dft", "known_error": "In our tests on 11 semiconductors with no atom heavier than tellurium, r²SCAN's split-off energies were typically 5% under the measured ones (in Carrier and Wei, arXiv:cond-mat/0403409), while its gaps are usually too narrow, and its spin splittings have had only one test against measurement (Sakano et al., arXiv:1205.3005)."}, "notes": ["The bands, and so the gap, were made self-consistent with spin–orbit coupling, with no atom moved.", "The crystal has an inversion, which with time reversal keeps every level twofold, so no band's spins are split.", "Coordinates of k are in the reciprocal axes of the conventional cell.", "The remaining notes are on the crystal's structure and ground state.", "r²SCAN+rVV10 puts Cu's and Ag's filled d levels too high, so such a compound's gap is typically 0.6 to 1.1 eV too narrow, and can close."], "structure": {"cell": {"a": 7.91, "b": 10.168, "c": 10.408, "alpha": 64.44, "beta": 71.38, "gamma": 82.15}, "sites": [["Ag", "2i", 0.0117, 0.369, 0.4746], ["Ag", "2i", 0.2504, 0.1224, 0.5019], ["Ag", "2i", 0.3616, 0.3882, 0.5131], ["C", "2i", -0.0022, 0.0793, 0.2023], ["C", "2i", 0.0288, 0.8161, 0.0455], ["C", "2i", 0.0466, 0.2678, 0.7893], ["C", "2i", 0.0699, 0.1615, 0.0513], ["C", "2i", 0.1963, 0.8801, 0.986], ["C", "2i", 0.2285, 0.3609, 0.1887], ["C", "2i", 0.2414, 0.5356, 0.923], ["C", "2i", 0.2592, 0.9625, 0.8339], ["C", "2i", 0.3099, 0.4169, 0.0226], ["C", "2i", 0.33, 0.5847, 0.7723], ["C", "2i", 0.457, 0.5953, 0.1861], ["C", "2i", 0.462, 0.3502, 0.9657], ["O", "2i", 0.0569, 0.7152, 0.2866], ["O", "2i", 0.1023, 0.4339, 0.2357], ["O", "2i", 0.14, 0.8752, 0.4901], ["O", "2i", 0.2064, 0.3088, 0.7425], ["O", "2i", 0.2982, 0.2469, 0.2647], ["O", "2i", 0.3315, 0.7207, 0.4303], ["O", "2i", 0.4235, 0.9072, 0.4407], ["N", "2i", 0.1642, 0.9828, 0.7409], ["N", "2i", 0.2982, 0.8351, 0.4526], ["N", "2i", 0.4793, 0.5221, 0.7178], ["H", "2i", 0.0704, 0.0601, 0.2812], ["H", "2i", 0.1223, 0.5904, 0.9618], ["H", "2i", 0.2029, 0.2058, 1.0079], ["H", "2i", 0.274, 0.8692, 0.0588], ["H", "2i", 0.2795, 0.6775, 0.6931], ["H", "2i", 0.3364, 0.6434, 0.2335], ["H", "2i", 0.388, 1.0159, 0.7829], ["H", "2i", 0.4828, 0.7421, 0.9583]], "relaxed_in": "r²SCAN+rVV10", "starting_structure": "a measured one from the Crystallography Open Database"}, "values": {"r²SCAN_gap_without_the_coupling_eV": 2.01, "r²SCAN_gap_with_the_coupling_eV": 1.99, "valence_top_at": "zone-boundary point k = (0, 0.5, 0.5)", "conduction_bottom_at": "zone-boundary point k = (0.5, 0.5, 0.5)", "valence_spin_splitting_meV": 0, "valence_spin_splitting_coefficient_α_eV_Å": 0, "conduction_spin_splitting_meV": 0, "conduction_spin_splitting_coefficient_α_eV_Å": 0}, "ground_state": {"method": "r²SCAN+rVV10", "program": "dft", "energy_above_hull_meV_per_atom": 361, "magnetic_order": "none"}, "notes_on_the_results": {"notes": ["Without the coupling, neither edge is a threefold level that lies clear of the other bands, so no split-off energy is given.", "The remaining notes are on the crystal's structure and ground state.", "Its volume ends 6% smaller than in the measured structure from which it began. The calculation leaves out thermal and zero-point expansion."]}, "run_times": {"this_property": ["r²SCAN single point, 2 runs (66 atoms): 13 s (18 k-points) and 27 s (60 k-points) on 16 vCPUs (AMD EPYC).", "r²SCAN single point with band energies, 3 runs (66 atoms, 18 k-points): from 13 s (bands at 8 k-points) to 37 s (bands at 65 k-points) on 16 vCPUs (AMD EPYC), summing to 72 s.", "r²SCAN+SOC single point with band energies (66 atoms, 18 k-points, with a search for the band edges over many further k-points): 54 s on 16 vCPUs (AMD EPYC).", "Together these used 44 vCPU-minutes."]}}